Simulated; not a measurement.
{"film": "RuAl", "face": "RuAl(100)", "precursor": "Ru3(CO)12", "co_reactants": ["Al(CH3)2Cl", "H2"], "about": "A calculated cycle of thermal atomic layer deposition (ALD), in growth on one face of the film itself, so it says nothing of nucleation on another material. Its values are calculated, and use a measurement only where they say so. The precursor and the process may never have been tried, and volatility wasn't calculated. * marks an adsorbed species, (g) a gas and (s) a solid. Formulas show which atoms are joined, and no multiple bonds.", "caveat": "In rev-vdW-DF2's tests of this slab with Cl, CO and an adatom, a finer k-mesh than the energies' moved an energy of adsorption by up to 0.02 eV (0.9%), a wider cell (where the site was the same) by 0.02 eV (0.9%), and more held layers by 0.02 eV (1.2%), where the percentages are of those energies' mean size.", "series": ["Thermal ALD on RuAl(100) with Al(CH3)2Cl and then H2, in which the metal's precursor changes", "Thermal ALD on RuAl(100) from Ru3(CO)12, in which the co-reactant changes", "Thermal ALD from Ru3(CO)12 and Al(CH3)2Cl and then H2, in which the film or its face changes"], "conditions": "Ru3(CO)12 at 10 Pa for 2 s, then Al(CH3)2Cl at 100 Pa for 10 s, then H2 at 100 Pa for 10 s, each followed by 5 s in vacuum. Single Ru(CO)4 units are in equilibrium with larger molecules, which are taken to land as such units with no barrier. Single Al(CH3)2Cl units are in equilibrium with larger molecules, which are taken to land as such units with no barrier.", "method": {"slab": "The slab was cut from the crystal at rev-vdW-DF2's lattice (a = 2.993 Å), and is 8.8 Å thick, with its lowest 57% of atoms held and Al outermost. In rev-vdW-DF2 it had the lowest surface energy of 8 endings of 5 low-index faces that aren't polar, each in its smallest cell, at chemical potentials midway between those of the film's equilibria with its two neighbouring solids.", "dft": "Plane-wave PAW DFT in our DFT code. Each adsorbed fragment and each step was calculated alone on a slab about 11 to 14 Å wide. Learned potentials proposed poses and paths, and rev-vdW-DF2 gave the structures and the adsorbates' harmonic vibrations. r²SCAN+rVV10, optB88-vdW and RPBE are single points on those. optB88-vdW is close kin to rev-vdW-DF2, so their agreement shows little. RPBE has no dispersion, and can leave a molecule unbound on those structures, which acts as a false barrier to its landing, so its kinetics means little for bulky precursors.", "network": "The steps were listed by rule: the loss of each ligand, the scissions of small fragments, chosen transfers of H and of ligands, and the ways to volatile products. A step outside that list may be faster. A metal complex or silane that any of our cycles doses is taken only in the pose in which it lands, even where a step makes it on the face. Some have a form that is lower by 0.2 to about 2 eV, so such a step can be far too slow. No step here joins C* to C2*, which can matter. The co-reactant by itself runs on all this cycle's steps, which depend on the precursor's ligands, so its own deposit, and whether growth counts as self-limited, can differ greatly between cycles on one face.", "rates": "Harmonic transition-state theory, on the adsorbates' own modes less a saddle's lowest, with those under 50 cm⁻¹ raised to that, and ideal gases with their full entropy. There's no tunnelling, and equivalent paths count once. Diffusion and a molecule's landing in its adsorbed state are assumed to have no barrier. An atom joins or leaves a solid, with no barrier, as a bare adatom. On a flat face a lone one usually lies well above the solid, so the last ligand may leave more easily at a real step or island. A metal atom can also do so with one of the face's O, as at a kink, and in a further run with one halogen. Either can give etching, which may or may not be real. Where DFT's layers of a compound film's own elements, or of Al or Zn, gather into islands, atoms also pass straight between those and the solids, which can speed etching as well as growth, though a step's values are a lone adatom's. Other atoms first have to leave theirs.", "simulation": "Our own mean-field rate equations, with 15 sites a nm² and nothing fitted to measurements, ran from the clean face for up to 100 cycles. Residues can go on building up for thousands, so even a growth that isn't marked as still changing may later fall, or stop. By-products never return, one with a metal, Si or B but no C or H leaves no faster than its vapour pressure in that functional allows (where it isn't also a reactant, and the calculated solids and 100 Pa of O2 can make it up; RPBE's is often many powers of ten above the others', and can give false etching), and the face keeps its structure. In a cycle, residues stay on top and block the face, and a solid that their chemical potentials favour is only noted. The precursor was also run by itself, on the steps that all its cycles on this face share, and once more with its metal's carbides, nitrides, oxides and phosphides free to grow and one atomic layer of the film within reach. Any carbon of its own can also become graphite, with no barrier, in a third such run, and in no other. In those three its own O, and its N except on a nitride, are crowded as its other fragments are. No other solid has a surface of its own, so the model can miss the growth of an oxide that ends a real window. The cycles ended sooner only where they repeated exactly, or were very slow to integrate. Any others are marked as still changing if their deposit varied by over 5% plus 0.005 atoms a nm² in the last 30, unless they swing. A swing's mean can depend on the time steps. The metal and each calculated compound of the film's two elements can grow, with no barrier to nucleation or to mixing, though a bare metal atom reaches a compound only through its pure solid, and one atomic layer of the earlier film can react in each cycle, or in the whole of a reactant's run by itself. Many windows rest on that depth. Bare foreign adatoms that are under 1e-20 a site name no solid, unless the face also holds islands of them, or bare carbon chains. A gas whose solids weren't calculated is assumed to have another halide's vapour pressure: RuCl3 takes RuI3's. In rev-vdW-DF2 at 300 °C, 37 pairs of one metal's like chlorides, bromides and iodides, of which at least one was under 100 Pa, differed by a mean 0.8 powers of ten (6% of the free energy of vaporisation), and Mo's and Rh's fluorides by up to 4.", "crowding": "A fragment's binding weakens as in DFT's layers of it, or of one with the same two or more atoms other than H, and steeply beyond the densest, which a small cell can make too sharp for a large ligand. Any other, and NH3, is raised by the layer's spreading pressure times its van der Waals footprint, and if it's volatile by at most its binding. Any attraction in DFT's layers is left out, unless single atoms gather into islands. A gas with a calculated vapour pressure counts as volatile above 1e-4 Pa, a sharp switch that can itself start or stop the growth. Only this cycle's own layers lend their curves, so another cycle on this face may crowd the same fragment differently. A molecule that may lie on top of the layer takes almost no room, so one that evaporates slowly can pile up past a layer. A metal complex's saddle is raised as its reactants are, and any other by the mean of its two sides. There are no hydrogen bonds between unlike species, so NH3 and H2O are hindered too much. In 5678 of our rev-vdW-DF2 calculations of a fragment or a saddle in a layer of another, made after this rule was chosen, the mean rise was 0.52 eV, and 0.80 eV by this rule, whose mean error was 0.50 eV (77% of the rises' mean size). 40% of those layers were of O, CO, Cl or F, and 75% on pure metals. A full layer can jam, since a step's products need their whole size in it, which can give a false lack of growth. Growth can be very sensitive to those sizes: making one residue 7% smaller cut one cycle's a hundredfold, and giving fragments that differ only in H their own sizes, in place of one, moved some onsets by over 200 K, in several functionals alike. The model also assumes that H crowds only H, that bare metal atoms crowd only each other, that a co-reactant's own O, N, halogen, Si, B, Al or Zn species crowd only each other (but for O beside a halide or oxide precursor), and that all the rest crowd each other. In DFT's layers those groups do crowd each other. The assumption stands in for a real layer's defects and for reactions on top of it, so the groups' amounts can add up to more than a real face holds. One further run has a single group."}, "checks_against_measurements": ["This model missed our pass mark against published processes (70% of each outcome right, and temperatures within 50 K, better than guessing their median and 75% in order). So did an earlier version, whose cases guided its changes. It ran at its own doses, on flat faces, and is fitted to no case, but wasn't built blind to any. Growth counted, self-limited or not, at any temperature that the paper tried, unless one foreign solid stayed favoured. The figures are rev-vdW-DF2's. Its new cases are too few for a pass. Of 6 processes that grew the metal, it grew it in 3, but all of those are just old cases with one more dose. In 6 that grew an oxide or a nitride, it grew no metal, but nothing else either. For 7 precursors, its temperatures of decomposition were a mean 219 K from the published ones (42% of the absolute temperature; +162 K with its sign), or 120 K (23%; +40 K) if their carbon can become graphite, against 85 K for guessing their median. Many of the published ones are only upper bounds, and one is disputed. On the old cases, which are no test of the changes, it grew the metal in 19 of the 24 that did (RPBE in 4, and rev-vdW-DF2 in 2 if every adsorbate crowds every other), and wrongly in 3 of the 11 that didn't. It was off by 78 K (16%; +58 K) in 18 lowest reported temperatures of growth, against 47 K for guessing, and by 267 K (50%; +255 K) in 8 of decomposition, or 126 K (24%; +37 K) with graphite, against 86 K. Temperatures outside 50 to 650 °C count as those ends, and without graphite 9 of the 15 precursors didn't decompose below 650 °C. Most of the processes that grew the metal burn the ligands of Ru, Rh or Ir, and none confirms the model's growth from a chloride, or of a silicide or an aluminide.", "Against the tabulated enthalpies of 26 whole reactions of 12 precursors (halides, carbonyls and RuO₄), for each molecule of precursor, the mean absolute error was 1.57 eV (47% of the mean size) in rev-vdW-DF2, 1.59 (47%) in r²SCAN+rVV10, 1.94 (57%) in optB88-vdW and 1.76 (52%) in RPBE. Every one was too far uphill in every method, so the methods' spread doesn't show this error. VASP repeated three of them in all but RPBE, and was a further 0.05 to 0.36 eV uphill (2% to 13% of the error). In rev-vdW-DF2, 93 differences between them of over 0.3 eV (5.1 on average) were 15% off, and 95% had the right sign. So rev-vdW-DF2 missed our pass mark (0.5 eV and 15%). For 3 that burn two precursors' ligands, the mean absolute error was 5.53 eV (8.9% of the mean size) in rev-vdW-DF2, 4.46 (7.1%) in r²SCAN+rVV10, 5.67 (9.1%) in optB88-vdW and 4.88 (7.8%) in RPBE. So rev-vdW-DF2 missed our pass mark (the same).", "Against 15 barriers of small molecules on Ru, Rh, Ir and NiAl, derived from measurements (three are those of functionals that match molecular beams, one of them RPBE), the mean absolute error was 0.41 eV (46% of the mean size) in rev-vdW-DF2, 0.50 (55%) in r²SCAN+rVV10, 0.35 (39%) in optB88-vdW and 0.16 (18%) in RPBE. On average rev-vdW-DF2 put the 7 from the gas 0.56 eV (77%) too low, the 5 splittings on the surface 0.29 eV (31%) too low and the 3 recombinations 0.28 eV (22%) too high. In rev-vdW-DF2, 29 differences between them of over 0.2 eV (0.87 on average) were 58% off, and 86% had the right sign. So rev-vdW-DF2 missed our pass mark (0.2 eV and 25%, with differences under 50% off and 85% right in sign). RPBE met it. Trends between faces are barely tested. No measured case had a halogen, a precursor or a large ligand, or was on Mo or a silicide.", "Against 9 binding energies of H, O and small molecules on Ru, Rh and Ir, derived from measurements, the mean absolute error was 0.33 eV (29% of the mean size) in rev-vdW-DF2, 0.49 (43%) in r²SCAN+rVV10, 0.33 (29%) in optB88-vdW and 0.29 (25%) in RPBE. In rev-vdW-DF2, all of them were too strong. RPBE's error is mostly that of NH₃ and two alkanes, which it binds too weakly or not at all. In rev-vdW-DF2, 7 differences between them of over 0.2 eV (0.61 on average) were 25% off, and 100% had the right sign. So rev-vdW-DF2 missed our pass mark (0.2 eV and 25%, with differences under 50% off and 85% right in sign). Trends between faces are barely tested. No measured case had a halogen, a precursor or a large ligand, or was on Mo or a compound."], "this_network": {"fragments": 62, "steps": {"with a saddle": 88, "with no saddle on their lowest proposed path": 3, "with an estimated top": 1, "dropped, since a fragment of theirs falls apart by itself": 1}, "layers": 15}, "how_steps_are_given": "Each functional's list is the reaction energy and the barrier (electronic, in eV), and log10 of the rate constant per second at 200, 300 and 400 °C. All are for the bare face, and count from reactants that lie apart, so crowding changes them. A rate is the constant times each reactant's coverage, and a landing's is for one site at its dose's pressure. The bonds and the prefactor are rev-vdW-DF2's, and the prefactor goes with the electronic barrier at 300 °C. The lists of fastest steps rank only scissions, chosen transfers and desorption, and not additions or most other reverse steps, which may be faster.", "cycle": {"simulation": "rev-vdW-DF2's at 400 °C", "outcome": "self-limited growth, off the film's composition, with solid C favoured", "its last cycle's balance for each Ru atom, to two figures, without traces but with side reactions, which an endless supply of gas can make huge": "0.98 Ru(CO)4(g) + 39 [Al(CH3)2Cl]2(g) + 130000 Al(CH3)2Cl(g) + 0.28 H2(g) → 0.085 Ru4Al13(s) + 0.64 RuAl2(s) + 0.019 RuAl6(s) + 67000 Al(CH3)3(g) + 1.6 AlH(CH3)2(g) + 67000 Al(CH3)Cl2(g) + 1.4 AlCl3(g) + 71 AlCl(g) + 0.26 C2H2(g) + 4 CO(g) + 150 CH3(g)", "route": "One closed route along that cycle's net flows, for one unit of RuAl2. Others run beside it, so its net reaction needn't be the balance. On balance this route takes up no H2.", "net": {"reaction": "Ru(CO)4(g) + 2 [Al(CH3)2Cl]2(g) → RuAl2(s) + 2 Al(CH3)Cl2(g) + 4 CO(g) + 6 CH3(g)", "electronic energy, and free energy at 200, 300 and 400 °C with each gas at 1 bar, in eV": {"rev-vdW-DF2": [13.6, 6.67, 5.4, 4.15], "r²SCAN+rVV10": [12.73, 5.8, 4.53, 3.28], "optB88-vdW": [13.7, 6.77, 5.5, 4.25], "RPBE": [12.22, 5.28, 4.02, 2.77]}, "agreement": "The functionals agree on the sign at 300 °C, where they differ by up to 1.48 eV, or 30% of its mean size.", "by_other_methods": {"about": "Enthalpy at 298 K, partly from measurement. The gases and the solid's free atoms are in each method, in Gaussians, with rev-vdW-DF2's vibrations. The atoms condense by their elements' measured enthalpies of sublimation (CRC Handbook, 2000), and a compound forms from its elements in rev-vdW-DF2. It has no spin–orbit coupling, whose lowering of a heavy atom would put deposition further downhill. No rate or simulation uses it. Against the tabulated enthalpies of 12 reductions of gaseous halides and oxides by H₂, the mean absolute error was 0.46 eV (20% of the mean size) in ωB97M-V, 0.55 (23%) in ωB97M(2) and 0.35 (15%) in CCSD(T). So ωB97M-V missed our pass mark (0.5 eV and 15%). On the 26 reactions by which the slabs' methods were checked, the mean absolute error was 0.72 eV (21% of the mean size) in ωB97M-V, 0.85 (25%) in ωB97M(2) and 0.32 (9.4%) in CCSD(T). On the 3 that burn ligands, the mean absolute error was 1.68 eV (2.7% of the mean size) in ωB97M-V, 1.68 (2.7%) in ωB97M(2) and 0.32 (2.1%) in CCSD(T) (on the 1 that gave a value). No scored case had Rh or Ir.", "enthalpy_at_25_°C_eV": {"CCSD(T)": 11.63, "ωB97M-V": 11.73, "ωB97M(2)": 12.39}}}, "doses": [{"dose": "Ru3(CO)12", "sum": "Ru(CO)4(g) → Ru(CO)2* + 2 CO(g)", "steps": [{"step": "Ru(CO)4(g) → Ru(CO)4*", "rev-vdW-DF2": [-3.08, 0.0, 0.7, 2.8, 3.7], "r²SCAN+rVV10": [-3.14, 0.0, -1.1, 1.3, 2.9], "optB88-vdW": [-3.11, 0.0, 0.6, 2.7, 3.7], "RPBE": [-1.97, 0.0, 3.7, 3.7, 3.7]}, {"step": "Ru(CO)4* → Ru(CO)3* + CO*", "rev-vdW-DF2": [-0.68, 0.03, 12.2, 12.2, 12.3], "r²SCAN+rVV10": [-0.74, 0.0, 12.5, 12.5, 12.5], "optB88-vdW": [-0.66, 0.03, 12.2, 12.2, 12.3], "RPBE": [-0.82, 0.03, 12.2, 12.2, 12.3], "bonds_at_the_saddle": "Ru–C 2.36 Å", "log10_prefactor": 12.5}, {"step": "Ru(CO)3* → Ru(CO)2* + CO*", "rev-vdW-DF2": [0.96, 1.55, -3.7, -0.9, 1.1], "r²SCAN+rVV10": [1.18, 1.76, -6.0, -2.8, -0.6], "optB88-vdW": [0.87, 1.52, -3.4, -0.7, 1.2], "RPBE": [0.83, 1.77, -6.1, -2.9, -0.6], "bonds_at_the_saddle": "Ru–C 3.48 Å", "log10_prefactor": 12.7}, {"step": "CO* → CO(g)", "times": "2", "rev-vdW-DF2": [0.86, 0.86, 6.8, 8.2, 9.2], "r²SCAN+rVV10": [0.86, 0.86, 6.7, 8.2, 9.1], "optB88-vdW": [0.88, 0.88, 6.6, 8.0, 9.0], "RPBE": [0.59, 0.59, 9.6, 10.5, 11.1], "log10_prefactor": 15.7}]}, {"dose": "Al(CH3)2Cl", "sum": "2 [Al(CH3)2Cl]2(g) + 8/13 Ru(CO)2* → 2/13 Ru4Al13(s) + 2 Al(CH3)Cl2(g) + 16/13 CO(g) + 6 CH3(g)", "steps": [{"step": "[Al(CH3)2Cl]2(g) → 2 Al(CH3)2Cl*", "times": "2", "rev-vdW-DF2": [-2.27, 0.0, 4.4, 2.6, 1.0], "r²SCAN+rVV10": [-2.47, 0.0, 4.7, 3.8, 2.2], "optB88-vdW": [-2.25, 0.0, 4.5, 3.0, 1.4], "RPBE": [-0.83, 0.0, 1.1, -0.5, -2.0]}, {"step": "Al(CH3)2Cl* → Al(CH3)2* + Cl*", "times": "2", "rev-vdW-DF2": [0.54, 0.54, 7.4, 8.4, 9.1], "r²SCAN+rVV10": [0.68, 0.68, 6.0, 7.2, 8.1], "optB88-vdW": [0.52, 0.52, 7.7, 8.7, 9.3], "RPBE": [0.38, 0.46, 8.2, 9.1, 9.7], "bonds_at_the_saddle": "Al–Cl 3.73 Å", "log10_prefactor": 13.2}, {"step": "Al(CH3)2Cl* → Al(CH3)Cl* + CH3*", "times": "2", "rev-vdW-DF2": [0.43, 0.88, 3.9, 5.6, 6.7], "r²SCAN+rVV10": [0.64, 1.2, 0.5, 2.7, 4.3], "optB88-vdW": [0.36, 0.81, 4.7, 6.2, 7.2], "RPBE": [0.23, 0.79, 4.9, 6.4, 7.4], "bonds_at_the_saddle": "Al–C 3.41 Å", "log10_prefactor": 13.3}, {"step": "Ru(CO)2* → Ru(CO)* + CO*", "times": "8/13", "rev-vdW-DF2": [1.45, 2.0, -8.7, -5.1, -2.5], "r²SCAN+rVV10": [1.65, 2.22, -11.1, -7.0, -4.2], "optB88-vdW": [1.36, 1.98, -8.6, -5.0, -2.4], "RPBE": [1.35, 2.21, -11.0, -7.0, -4.1], "bonds_at_the_saddle": "Ru–C 3.40 Å", "log10_prefactor": 12.5}, {"step": "Al(CH3)2* → Al(CH3)* + CH3*", "times": "2", "rev-vdW-DF2": [0.34, 0.6, 6.4, 7.4, 8.2], "r²SCAN+rVV10": [0.66, 0.93, 2.8, 4.5, 5.7], "optB88-vdW": [0.33, 0.55, 6.9, 7.9, 8.6], "RPBE": [0.27, 0.68, 5.5, 6.7, 7.6], "bonds_at_the_saddle": "Al–C 3.56 Å", "log10_prefactor": 12.7}, {"step": "Al(CH3)Cl* + Cl* → Al(CH3)Cl2*", "times": "2", "rev-vdW-DF2": [-0.48, 0.04, 11.6, 11.7, 11.8], "r²SCAN+rVV10": [-0.62, 0.04, 11.6, 11.7, 11.8], "optB88-vdW": [-0.45, 0.04, 11.6, 11.7, 11.8], "RPBE": [-0.32, 0.13, 10.7, 11.0, 11.1], "bonds_at_the_saddle": "Al–Cl 3.89 Å", "log10_prefactor": 12.1}, {"step": "Al(CH3)Cl2* → Al(CH3)Cl2(g)", "times": "2", "rev-vdW-DF2": [2.19, 2.19, -4.9, -1.0, 1.8], "r²SCAN+rVV10": [2.31, 2.31, -6.1, -2.0, 0.9], "optB88-vdW": [2.25, 2.25, -5.4, -1.4, 1.4], "RPBE": [1.35, 1.35, 4.1, 6.5, 8.1], "log10_prefactor": 18.3}, {"step": "Ru(CO)* → Ru* + CO*", "times": "8/13", "rev-vdW-DF2": [1.42, 1.91, -8.1, -4.6, -2.2], "r²SCAN+rVV10": [1.49, 1.99, -9.0, -5.4, -2.8], "optB88-vdW": [1.35, 1.91, -8.1, -4.6, -2.2], "RPBE": [1.37, 2.17, -10.9, -7.0, -4.2], "bonds_at_the_saddle": "Ru–C 3.42 Å", "log10_prefactor": 12.2}, {"step": "Al(CH3)* → Al* + CH3*", "times": "2", "rev-vdW-DF2": [-0.21, 0.18, 10.7, 11.0, 11.3], "r²SCAN+rVV10": [-0.04, 0.4, 8.4, 9.1, 9.6], "optB88-vdW": [-0.28, 0.11, 11.5, 11.7, 11.8], "RPBE": [-0.32, 0.21, 10.4, 10.8, 11.1], "bonds_at_the_saddle": "Al–C 2.97 Å", "log10_prefactor": 12.7}, {"step": "CO* → CO(g)", "times": "16/13", "values": "as above"}, {"step": "CH3* → CH3(g)", "times": "6", "rev-vdW-DF2": [2.35, 2.35, -8.4, -4.3, -1.4], "r²SCAN+rVV10": [2.12, 2.12, -5.9, -2.2, 0.3], "optB88-vdW": [2.38, 2.38, -8.7, -4.5, -1.6], "RPBE": [2.03, 2.03, -5.0, -1.5, 1.0], "log10_prefactor": 16.4}, {"step": "Ru* → Ru(s)", "times": "8/13", "reaction_energy_eV": {"rev-vdW-DF2": -1.54, "r²SCAN+rVV10": -1.83, "optB88-vdW": -1.37, "RPBE": -1.11}}, {"step": "4/13 Ru(s) + Al* → 1/13 Ru4Al13(s)", "times": "2", "reaction_energy_eV": {"rev-vdW-DF2": -1.43, "r²SCAN+rVV10": -1.78, "optB88-vdW": -1.38, "RPBE": -1.39}}]}, {"dose": "H2", "sum": "2/13 Ru4Al13(s) + 5/13 Ru(CO)2* → RuAl2(s) + 10/13 CO(g)", "steps": [{"step": "Ru(CO)2* → Ru(CO)* + CO*", "times": "5/13", "values": "as above"}, {"step": "Ru(CO)* → Ru* + CO*", "times": "5/13", "values": "as above"}, {"step": "CO* → CO(g)", "times": "10/13", "values": "as above"}, {"step": "Ru* → Ru(s)", "times": "5/13", "values": "as above"}, {"step": "1/5 Ru4Al13(s) → 4/5 RuAl2(s) + Al*", "times": "5/4", "reaction_energy_eV": {"rev-vdW-DF2": 0.85, "r²SCAN+rVV10": 1.13, "optB88-vdW": 0.81, "RPBE": 0.8}}, {"step": "4/13 Ru(s) + Al* → 1/13 Ru4Al13(s)", "times": "5/4", "values": "as above"}]}]}, "competing_reactions": {"fastest_steps_of_each_reactant_and_ligand": {"Ru(CO)4*": [{"step": "Ru(CO)4* → Ru(CO)3* + CO*", "values": "as above"}, {"step": "Ru(CO)4* → Ru(CO)4(g)", "rev-vdW-DF2": [3.08, 3.08, -14.6, -9.0, -5.1], "r²SCAN+rVV10": [3.14, 3.14, -15.3, -9.6, -5.6], "optB88-vdW": [3.11, 3.11, -14.9, -9.3, -5.3], "RPBE": [1.97, 1.97, -2.8, 0.7, 3.1], "log10_prefactor": 18.0}], "Al(CH3)2Cl*": [{"step": "Al(CH3)2Cl* → Al(CH3)2* + Cl*", "values": "as above"}, {"step": "Al(CH3)2Cl* → Al(CH3)Cl* + CH3*", "values": "as above"}, {"step": "Al(CH3)2Cl* → Al(CH3)2Cl(g)", "rev-vdW-DF2": [1.77, 1.77, 0.4, 3.6, 5.7], "r²SCAN+rVV10": [1.95, 1.95, -1.5, 2.0, 4.4], "optB88-vdW": [1.79, 1.79, 0.3, 3.4, 5.6], "RPBE": [0.88, 0.88, 9.9, 11.4, 12.4], "log10_prefactor": 19.2}], "H2*": [{"step": "H2* → H2(g)", "rev-vdW-DF2": [0.05, 0.05, 11.7, 11.7, 11.6], "r²SCAN+rVV10": [0.04, 0.04, 11.8, 11.7, 11.6], "optB88-vdW": [0.06, 0.06, 11.6, 11.6, 11.5], "RPBE": [-0.01, 0.0, 12.3, 12.1, 12.0], "log10_prefactor": 12.1}, {"step": "H2* → 2 H*", "rev-vdW-DF2": [-0.34, 0.86, 1.5, 2.9, 3.9], "r²SCAN+rVV10": [-0.15, 0.84, 1.6, 3.0, 4.0], "optB88-vdW": [-0.44, 0.91, 0.9, 2.4, 3.4], "RPBE": [-0.33, 0.98, 0.2, 1.8, 3.0], "bonds_at_the_saddle": "H–H 1.11 Å", "log10_prefactor": 10.4}], "CO*": [{"step": "CO* → CO(g)", "values": "as above"}, {"step": "CO* → C* + O*", "rev-vdW-DF2": [-0.47, 0.68, 4.5, 5.7, 6.5], "r²SCAN+rVV10": [-0.29, 0.87, 2.5, 4.0, 5.1], "optB88-vdW": [-0.59, 0.61, 5.3, 6.3, 7.0], "RPBE": [-0.27, 1.0, 1.1, 2.9, 4.1], "bonds_at_the_saddle": "C–O 2.13 Å", "log10_prefactor": 11.7}], "CH3*": [{"step": "CH3* → CH2* + H*", "rev-vdW-DF2": [0.78, 1.94, -7.1, -3.8, -1.4], "r²SCAN+rVV10": [1.02, 2.0, -7.7, -4.3, -1.8], "optB88-vdW": [0.7, 2.04, -8.2, -4.7, -2.2], "RPBE": [0.83, 2.09, -8.7, -5.1, -2.5], "bonds_at_the_saddle": "C–H 1.45 Å", "log10_prefactor": 13.3}, {"step": "CH3* → CH3(g)", "values": "as above"}]}, "the_precursor_alone": {"about": "One dose and purge of the precursor on the clean face at 400 °C, in rev-vdW-DF2's simulation.", "gases_given_off_less_taken_up_per_nm2": {"CO(g)": 7.5, "Ru(CO)4(g)": -3.6, "Ru3(CO)12(g)": -0.033}, "left_on_each_nm2": {"Ru(CO)2*": 3.6, "Ru(CO)*": 0.071}, "one_of_its_routes": "Ru(CO)4(g) → Ru(CO)2* + 2 CO(g)", "steps": [{"step": "Ru(CO)4(g) → Ru(CO)4*", "values": "as above"}, {"step": "Ru(CO)4* → Ru(CO)3* + CO*", "values": "as above"}, {"step": "Ru(CO)3* → Ru(CO)2* + CO*", "values": "as above"}, {"step": "CO* → CO(g)", "times": "2", "values": "as above"}]}, "by_thermodynamics": {"about": "Each reactant's most favourable overall reaction by itself or with the film, whatever its rate, among the calculated solids and this network's gases, by rev-vdW-DF2's free energy at 300 °C.", "Ru3(CO)12": {"reaction": "8 RuAl(s) + Ru3(CO)12(g) → 4 Al2O3(s) + 11 Ru(s) + 12 C(s)", "electronic energy, and free energy at 200, 300 and 400 °C with each gas at 1 bar, in eV": {"rev-vdW-DF2": [-36.63, -32.82, -32.06, -31.27], "r²SCAN+rVV10": [-39.01, -35.2, -34.44, -33.65], "optB88-vdW": [-38.18, -34.37, -33.61, -32.82], "RPBE": [-25.85, -22.04, -21.27, -20.48]}, "agreement": "The functionals agree on the sign at 300 °C, where they differ by up to 13.17 eV, or 43% of its mean size."}, "Al(CH3)2Cl": {"reaction": "4/3 RuAl(s) + Al(CH3)2Cl(g) → 2/3 Ru2Al3(s) + 1/3 AlCl3(s) + 1/2 C(s) + 3/2 CH4(g)", "electronic energy, and free energy at 200, 300 and 400 °C with each gas at 1 bar, in eV": {"rev-vdW-DF2": [-1.63, -1.45, -1.41, -1.38], "r²SCAN+rVV10": [-1.81, -1.62, -1.59, -1.55], "optB88-vdW": [-1.58, -1.39, -1.36, -1.32], "RPBE": [-1.16, -0.98, -0.95, -0.91]}, "agreement": "The functionals agree on the sign at 300 °C, where they differ by up to 0.64 eV, or 48% of its mean size."}, "H2": "none"}, "decomposition_in_the_gas": {"method": "Single points in Gaussian bases in our DFT code, on PBE0-D3(BJ) structures, for the single steps that a search with the learned potential OrbMol-v2 found likeliest. Saddles have transition-state theory's rates, and bonds that break without one a ceiling, from rejoining at every collision. The rates are for 10 Pa of the vapour in 100 Pa of N2, and are forward ones alone, so less is lost where the products rejoin. Surfaces, chains and routes of several steps aren't counted, and can be far faster. Against 5 measured rates of silanes' and aluminium alkyls' eliminations at high pressure, the rates were off by a mean factor of 18.1 in ωB97M-V, 19.8 in PBE0-D3(BJ) and 86.0 in r²SCAN-D4. As free-energy barriers, in ωB97M-V, 8 differences between them of over 0.2 eV (0.68 on average) were 29% off, and 100% had the right sign. So ωB97M-V missed our pass mark (tenfold, with differences under 50% off and 85% right in sign). No transition metal's rate was checked, nor the slowing at low pressure. These rates aren't in the simulation.", "Ru3(CO)12": {"fastest_at_400_°C": "Ru(CO)4 → Ru(CO)3 + CO", "log10 of a ceiling on the calculated channels' forward rate per second at 200, 300 and 400 °C": {"ωB97M-V": [-1.8, 1.8, 3.9], "PBE0-D3(BJ)": [0.5, 3.7, 4.4], "r²SCAN-D4": [1.1, 4.1, 5.3], "ωB97M(2)": [-1.0, 2.4, 4.8]}, "notes_on_the_results": {"doubts": ["The splitting of Ru3(CO)12 isn't counted as decomposition. In ωB97M-V, under 0.1% of the formula units in 10 Pa are single Ru(CO)4 at 100 °C, and 94.7% at 400 °C. The total lacks their reactions with each other, and the oligomers' own channels, but for a neutral ligand's loss."]}}, "Al(CH3)2Cl": {"fastest_at_400_°C": "Al(CH3)2Cl → Al(CH3)Cl + CH3", "doubts": ["Some of these results are doubtful; see the notes after them."], "log10 of a ceiling on the calculated channels' forward rate per second at 200, 300 and 400 °C": {"ωB97M-V": [-21.8, -14.8, -9.9], "PBE0-D3(BJ)": [-19.4, -12.7, -8.2], "r²SCAN-D4": [-18.0, -11.5, -7.2], "ωB97M(2)": [-21.3, -14.4, -9.6], "CCSD(T)": [-20.6, -13.8, -9.1]}, "notes_on_the_results": {"doubts": ["The splitting of Al2(CH3)4Cl2 isn't counted as decomposition. In ωB97M-V, 0.942% of the formula units in 10 Pa are single Al(CH3)2Cl at 100 °C, and 100% at 400 °C. The total lacks their reactions with each other, and the oligomers' own channels."]}}, "H2": {"fastest_at_400_°C": "H2 → 2 H", "log10 of a ceiling on the calculated channels' forward rate per second at 200, 300 and 400 °C": {"ωB97M-V": [-39.8, -31.6, -25.8], "PBE0-D3(BJ)": [-38.0, -30.1, -24.5], "r²SCAN-D4": [-39.4, -31.3, -25.6], "ωB97M(2)": [-39.8, -31.6, -25.8], "CCSD(T)": [-40.2, -31.9, -26.1]}}}}, "simulated_growth": {"about": "Simulated every 25 °C. Growth is the metal's atoms a nm² in the last cycle, and counts from 0.15. It's unlimited, as in chemical vapour deposition, if it's over 30 or if a dose of the precursor by itself still deposits over a quarter as much after 200 to 1,900 s of it, on the shared steps, which lack any traps or routes that this cycle's add. That deposit may then still be changing, by tenfold or more. What one reactant deposits otherwise is named at about that share, and etching is a net loss of the metal. Such rates assume an endless supply of gas. Self-limited growth needn't be saturated, since the cycle may clear the residues that stop a reactant by itself. A window is where growth is self-limited, the metal's share of the deposit is within 9 at.% of the film's, the precursor doesn't go on depositing with its residues, and no foreign solid is named. One is named only if it's favoured at the end of every dose (in unlimited growth, of the precursor's), among the elements and the incomplete set of compounds, nearly all binary, that were calculated. The face also has to hold over one atom a nm² of each of its foreign elements, even if only in whole ligands, so a solid may be favoured within a window too. Of several, the one that gains most for each of its atoms is named, though another may be more stable. All four functionals put every checked deposition from a halide, a carbonyl or RuO4 too far uphill, by about half of its enthalpy's mean size, so a lack of growth, or etching, may be false even where they agree.", "doubt": "Any metal from the precursor by itself grows at this compound face's rates, though it would soon cover the face, so such growth may be false. The precursor's carbon has no sink in the model's main runs, so any that stays shuts the face, and limits the growth by assumption. A lack of deposition by the precursor alone, or a window's upper end, is therefore no sign that it's stable. In the other limit, if its carbon can also become graphite with no barrier, which may be too easy, the precursor alone first goes on depositing at 425 °C in rev-vdW-DF2. Only bare C atoms and chains become graphite, so any other fragments can jam the face, and delay that by over 100 K.", "rev-vdW-DF2": {"outcomes": {"50 to 200 °C": "no growth of RuAl, with solid C favoured", "225 to 375 °C": "no growth of RuAl, with solid Al2O3 favoured", "400 to 425 °C": "self-limited growth, off the film's composition, with solid C favoured", "450 °C": "unlimited growth, off the film's composition, with solid Al2O3 favoured", "475 to 525 °C": "unlimited growth, off the film's composition, with solid Al2O3 favoured; the co-reactant by itself, from the clean face, goes on depositing its own metal", "550 to 650 °C": "unlimited growth, off the film's composition, with solid C favoured"}, "°C": [100, 150, 200, 250, 300, 350, 400], "Ru in a cycle": [0, 0, 0, 0, 0, 0.018, 0.29], "Al in a cycle": [0, 0, 0.0051, 0, 0.032, 0.58, 0.72], "Ru from the precursor alone, with no sink for its carbon": [0, 0, 0, 0, 0, 0, 0.056], "Ru from the precursor alone, if its residues can form solids, and its carbon graphite, with no barrier": [0, 0, 0, 0, 0, 0, 0.056], "still_changing_in_the_last_cycle": "300 to 350 °C", "C left in broken ligands by its first dose": [0.0063, 0.012, 0.0069, 0, 0, 0, 0], "at_375_°C_where_the_cycles_give_no_growth": {"left_on_each_nm2": {"Ru(CO)2*": 2.8, "Cl*": 1.4, "Al*": 1.3, "Ru(CO)*": 1.2}, "most_limiting_step": "Ru(CO)2* → Ru(CO)* + CO*, in the dose and purge of Al(CH3)2Cl. Its barrier on the bare face is 2.00 eV. Made ten times faster both ways, it raises the growth a few cycles later from 0.082 to 0.23, the most of 16 tried that pile up no residue. Over the last 20 of 200 more cycles the mean growth is 0.25 with that haste, and 0.082 without."}}, "r²SCAN+rVV10": {"outcomes": {"50 to 250 °C": "no growth of RuAl, with solid C favoured", "275 °C": "no growth of RuAl, with solid C favoured; the co-reactant by itself, from the clean face, goes on depositing its own metal", "300 to 375 °C": "no growth of RuAl, with solid Al2O3 favoured; the co-reactant by itself, from the clean face, goes on depositing its own metal", "400 to 450 °C": "the cycles deposit an excess of the co-reactant's metal, with solid Al2O3 favoured; the co-reactant by itself, from the clean face, goes on depositing its own metal", "475 to 500 °C": "the cycles deposit an excess of the co-reactant's metal, off the film's composition, with solid Al2O3 favoured; the co-reactant by itself, from the clean face, goes on depositing its own metal", "525 to 625 °C": "unlimited growth, off the film's composition, with solid Al2O3 favoured; the co-reactant by itself, from the clean face, goes on depositing its own metal", "650 °C": "unlimited growth, off the film's composition, with solid C favoured; the co-reactant by itself, from the clean face, goes on depositing its own metal"}, "°C": [100, 150, 200, 250, 300, 350, 400], "Ru in a cycle": [0, 0, 0, 0, 0, 0, 0.0089], "Al in a cycle": [0, 0, 0, 0, 0, 0.09, 4.5], "Ru from the precursor alone, with no sink for its carbon": [0, 0, 0, 0, 0, 0, 0], "Ru from the precursor alone, if its residues can form solids, and its carbon graphite, with no barrier": [0, 0, 0, 0, 0, 0, 0], "atoms from Al(CH3)2Cl alone, in one dose after a long exposure of the clean face": [0, 0, 0.0052, 0.052, 1.2, 14, 97], "C left in broken ligands by its first dose": [0, 0, 0, 0, 0, 0, 0], "at_375_°C_where_the_cycles_give_no_growth": {"left_on_each_nm2": {"Al*": 6.4, "Ru(CO)2*": 3.6, "Ru(CO)*": 0.11}, "most_limiting_step": "Ru(CO)2* → Ru(CO)* + CO*, in the dose and purge of Al(CH3)2Cl. Its barrier on the bare face is 2.22 eV. Made ten times faster both ways, it raises the growth a few cycles later from 0.0017 to 0.0038, the most of 20 tried that pile up no residue. Over the last 20 of 200 more cycles the mean growth is 0.017 with that haste, and 0.0021 without."}}, "optB88-vdW": {"outcomes": {"50 to 200 °C": "no growth of RuAl, with solid C favoured", "225 to 375 °C": "no growth of RuAl, with solid Al2O3 favoured", "400 to 425 °C": "self-limited growth, off the film's composition, with solid C favoured", "450 °C": "unlimited growth, off the film's composition, with solid Al2O3 favoured", "475 to 650 °C": "unlimited growth, off the film's composition, with solid C favoured"}, "°C": [100, 150, 200, 250, 300, 350, 400], "Ru in a cycle": [0, 0, 0, 0, 0, 0.023, 0.35], "Al in a cycle": [0, 0, 0.026, 0.016, 0.043, 0.074, 0.69], "Ru from the precursor alone, with no sink for its carbon": [0, 0, 0, 0, 0, 0, 0.068], "Ru from the precursor alone, if its residues can form solids, and its carbon graphite, with no barrier": [0, 0, 0, 0, 0, 0, 0.068], "still_changing_in_the_last_cycle": "250 and 300 to 350 °C", "C left in broken ligands by its first dose": [0.053, 0.11, 0.054, 0.024, 0.015, 0.0075, 0.006], "at_375_°C_where_the_cycles_give_no_growth": {"left_on_each_nm2": {"Ru(CO)2*": 2.5, "Cl*": 1.9, "Ru(CO)*": 1.5}, "most_limiting_step": "Ru(CO)2* → Ru(CO)* + CO*, in the dose and purge of Al(CH3)2Cl. Its barrier on the bare face is 1.98 eV. Made ten times faster both ways, it raises the growth a few cycles later from 0.1 to 0.26, the most of 15 tried that pile up no residue. Over the last 20 of 200 more cycles the mean growth is 0.27 with that haste, and 0.1 without."}}, "RPBE": {"outcomes": {"50 to 250 °C": "no growth of RuAl, with solid C favoured", "275 to 425 °C": "no growth of RuAl, with solid C favoured; the co-reactant by itself, from the clean face, goes on depositing its own metal", "450 °C": "the cycles deposit an excess of the co-reactant's metal, with solid C favoured; the co-reactant by itself, from the clean face, goes on depositing its own metal", "475 to 525 °C": "the cycles deposit an excess of the co-reactant's metal, off the film's composition, with solid C favoured; the co-reactant by itself, from the clean face, goes on depositing its own metal", "550 to 650 °C": "unlimited growth, off the film's composition, with solid C favoured"}, "°C": [100, 150, 200, 250, 300, 350, 400], "Ru in a cycle": [0, 0, 0, 0, 0, 0, 0], "Al in a cycle": [0, 0, 0, 0, 0, 0, 0], "Ru from the precursor alone, with no sink for its carbon": [0, 0, 0, 0, 0, 0, 0], "Ru from the precursor alone, if its residues can form solids, and its carbon graphite, with no barrier": [0, 0, 0, 0, 0, 0, 0], "atoms from Al(CH3)2Cl alone, in one dose after a long exposure of the clean face": [0, 0, 0.015, 0.14, 2.3, 22, 96], "still_changing_in_the_last_cycle": "425 °C", "where_the_film_loses_almost_only_Al,_which_can't_last": "325 °C", "C left in broken ligands by its first dose": [0, 0, 0, 0, 0, 0, 0], "at_400_°C_where_the_cycles_give_no_growth": {"left_on_each_nm2": {"Al*": 6.7, "Ru(CO)2*": 3.1, "Ru(CO)*": 0.79}, "most_limiting_step": "Ru(CO)* → Ru* + CO*, in the dose and purge of H2. Its barrier on the bare face is 2.17 eV. Made ten times faster both ways, it raises the growth a few cycles later from 0.0021 to 0.018, the most of 20 tried that pile up no residue. Over the last 20 of 200 more cycles the mean growth is 0.0092 with that haste, and 0.004 without. It makes a bare adatom, which real growth may not need."}}, "rev-vdW-DF2, if every adsorbate crowds every other": {"50 to 225 °C": "no growth of RuAl, with solid C favoured", "250 to 325 °C": "no growth of RuAl, with solid Al2O3 favoured", "350 to 375 °C": "no growth of RuAl, with solid Al2O3 favoured; the co-reactant by itself, from the clean face, goes on depositing its own metal", "400 to 425 °C": "growth, off the film's composition, with solid C favoured; the co-reactant by itself, from the clean face, goes on depositing its own metal", "450 °C": "unlimited growth, off the film's composition, with solid Al2O3 favoured; the co-reactant by itself, from the clean face, goes on depositing its own metal", "475 to 500 °C": "unlimited growth, off the film's composition, with solid C favoured; the co-reactant by itself, from the clean face, goes on depositing its own metal", "525 to 550 °C": "unlimited growth, off the film's composition, with solid Al2O3 favoured; the co-reactant by itself, from the clean face, goes on depositing its own metal", "575 to 650 °C": "unlimited growth, off the film's composition, with solid C favoured"}, "rev-vdW-DF2, if a metal atom can join or leave the film with one halogen, as at a kink": {"50 to 200 °C": "no growth of RuAl, with solid C favoured", "225 to 375 °C": "no growth of RuAl, with solid Al2O3 favoured", "400 to 425 °C": "self-limited growth, off the film's composition, with solid C favoured", "450 °C": "unlimited growth, off the film's composition, with solid Al2O3 favoured", "475 to 525 °C": "unlimited growth, off the film's composition, with solid Al2O3 favoured; the co-reactant by itself, from the clean face, goes on depositing its own metal", "550 to 650 °C": "unlimited growth, off the film's composition, with solid C favoured"}}, "one_simulated_cycle": {"about": "Cycle 44 of rev-vdW-DF2's simulation at 400 °C, on each nm². Only the largest amounts are given.", "doses": [{"dose": "Ru3(CO)12", "gases_given_off_less_taken_up": {"CO(g)": 0.69, "Ru(CO)4(g)": -0.28, "AlCl(g)": 0.042}, "left_after_its_purge": {"Ru(CO)2*": 2.8, "Ru(CO)*": 1.2, "Al*": 1.1, "Cl*": 0.9}, "change_in_solids": {"RuAl2(s)": 0.11}}, {"dose": "Al(CH3)2Cl", "gases_given_off_less_taken_up": {"Al(CH3)2Cl(g)": -38000, "Al(CH3)Cl2(g)": 19000, "Al(CH3)3(g)": 19000, "CH3(g)": 43, "AlCl(g)": 20, "[Al(CH3)2Cl]2(g)": -11, "AlH(CH3)2(g)": 0.46}, "left_after_its_purge": {"Ru(CO)2*": 2.7, "Cl*": 1.4, "Al*": 1.4, "Ru(CO)*": 1.2, "C2*": 0.075}, "change_in_solids": {"RuAl2(s)": -0.39, "Ru4Al13(s)": 0.12, "RuAl6(s)": 0.021}}, {"dose": "H2", "gases_given_off_less_taken_up": {"AlCl(g)": 0.42, "CO(g)": 0.23, "H2(g)": -0.08, "C2H2(g)": 0.074}, "left_after_its_purge": {"Ru(CO)2*": 2.6, "Ru(CO)*": 1.2, "Al*": 1.2, "Cl*": 0.94}, "change_in_solids": {"RuAl2(s)": 0.47, "Ru4Al13(s)": -0.084}}]}, "simulated_window_up_to_400_°C": {"rev-vdW-DF2": "none", "r²SCAN+rVV10": "none", "optB88-vdW": "none", "RPBE": "none", "agreement": "No functional has one.", "rev-vdW-DF2, if every adsorbate crowds every other": "none", "rev-vdW-DF2, if a metal atom can join or leave the film with one halogen, as at a kink": "none", "self-limited growth, without the window's other conditions": {"rev-vdW-DF2": "400 °C", "r²SCAN+rVV10": "none", "optB88-vdW": "400 °C", "RPBE": "none"}}}